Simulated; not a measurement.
{"material": "amorphous SiO₂/largely crystalline HfO₂ with an oxide layer of 50% Dy and 50% Gd", "family": "dipole layers between amorphous silica and largely crystalline hafnia", "design": {"dopant": "Dy", "codopant": "Gd", "share": 50}, "added_cations_1e14_per_cm2": {"Dy": 3.63, "Gd": 3.63}, "method": "Learned potentials made this structure. NEP89 quenched the two films, and PET-MAD relaxed them, and then, with every mass set to 25 u, melted the middle of the stack at 5000 K, held it at 3200 K for 4.5 ps, cooled it to 1400 K in 9 ps and then to 100 K, and relaxed it. r²SCAN in VASP at 420 eV (PAW, Γ point, dipole correction) then relaxed it for up to 12 steps, towards 0.12 eV/Å. Atoms tagged 0 stayed where the potentials put them, and those tagged 2 moved as one body. A threshold shift is the vacuum step of a blank, which is the same stack with a layer of HfO₂, less this stack's. The learned potential is poor for open 4f shells, so it melted Y in place of Dy, and only the DFT relaxation tells the two apart. There Dy is trivalent, with its 4f electrons held in the core, so their levels are left out of the gap. The learned potential is poor for open 4f shells, so it melted Y in place of Gd, and only the DFT relaxation tells the two apart. There Gd is trivalent, with its 4f electrons held in the core, so their levels are left out of the gap. Our DFT code has no PAW file of Eu, Gd or Yb with 4f in the core, so VASP calculated these cells. The undoped ones are our DFT code's.", "check_against_measurements": "This method missed its check: for six elements, differences between mean shifts were 0.32 V off, where 0.25 was allowed and predicting no change gives 0.44. That supports a large change's direction, and not its size. The other quantities are unchecked. Measured with Dy alone, in other stacks: about −0.25 V from a 1 nm cap, of which an unknown share reached the interface (Van Elshocht et al., Journal of Vacuum Science and Technology B 27, 209, 2009). Measured with Gd alone, in other stacks: about −0.35 V from a cap of unknown dose, though +0.11 V without the gate's silicon overlayer (Caraveo-Frescas et al., Applied Physics Letters, 2012).", "limits": "There is no silicon channel, gate metal or fixed charge, and the layer was put at the interface by hand. The potentials have no explicit long-range electrostatics. PET-MAD's energies favour large dipoles more than r²SCAN's do, so it probably exaggerates differences between layers. The slab's free faces can set its gap. The melt's height is fixed by an assumed volume for each oxide, which the added thickness mostly repeats.", "note": "This is one small glass. Its step scatters from glass to glass by 0.6 to 1.2 V, depending on the layer, so only the mean of many is a prediction. A state's shares are of its weight inside VASP's PAW spheres, and another division would give other shares.", "caution": "Some of these results are doubtful; see the notes after them.", "zero_of_the_shifts": "The blank only adds HfO₂ to HfO₂, which should shift nothing, yet its vacuum step lies 0.26 ± 0.05 V from that of the stack with no layer, for an unknown cause. So the zero of these shifts is unsure by about that much, and those from the blank were mostly more negative than the measured ones.", "threshold_shift_of_all_cells_V": {"mean": -0.397, "standard_error": 0.07, "cells": 128, "mean_from_the_stack_with_no_layer": -0.133}, "r2SCAN": {"vacuum_step_hafnia_less_silica_eV": -0.945, "slab_gap_eV": 4.274, "highest_filled_state_shares": {"O": 0.9, "Si": 0.0, "Hf": 0.05, "Dy": 0.01, "Gd": 0.04}, "lowest_empty_state_shares": {"O": 0.15, "Si": 0.01, "Hf": 0.76, "Dy": 0.04, "Gd": 0.05}, "threshold_shift_V": 0.211, "largest_force_left_eV_per_angstrom": 0.249, "dopants": {"Dy": {"effective_coordination_number": 5.21, "oxygen_bond_angstrom": 2.276, "share_of_its_oxygens_on_Si": 0.78, "share_of_its_oxygens_on_Hf": 0.5}, "Gd": {"effective_coordination_number": 5.59, "oxygen_bond_angstrom": 2.296, "share_of_its_oxygens_on_Si": 0.55, "share_of_its_oxygens_on_Hf": 0.55}}, "Si_O_Si_bridges": 38, "oxygens_on_one_Si": 20, "O_O_bonds": 0}, "structure_from_the_learned_potentials": {"cell_angstrom": [10.5, 10.5, 29.0], "elements": "O O Si O O O O O O O Si O O O Si Si O O Si Si O O Si Si O O Si O Si Si O Si Si Si Si Si O Si Si O Si O Si O O O O O Si O O O O O O Si O O O O O O O Si O O Si O O O O O O Hf Hf Hf O O O Hf O O O O O Hf O O O Hf Hf Hf O O O Hf O O O O O Hf O O O O O O O Hf O O O O Hf O Hf O O Hf Hf O O O Hf O O O O O Hf O Hf Hf Hf Hf O Hf O O O Hf O Hf Dy O O O O O O Gd O O Gd Dy Gd Dy O O O Dy Gd O", "tags": "10100010110100101111011010000011100011111111101011110000100000100001011122112221211122111112122221211212212122121111121221112222222111121112222111111111111111111111", "positions_angstrom": [[8.261, 8.684, 9.974], [10.096, 2.97, 6.004], [1.533, 9.878, 11.263], [10.276, 7.886, 8.127], [8.275, 9.634, 7.484], [0.673, 5.413, 7.246], [9.667, 7.792, 16.897], [6.567, 9.819, 5.339], [0.68, 5.871, 9.58], [1.508, 0.832, 12.042], [7.968, 6.648, 6.353], [8.619, 5.518, 9.899], [10.433, 0.871, 7.549], [6.603, 4.826, 8.345], [6.868, 5.81, 12.323], [10.237, 1.318, 5.994], [8.101, 4.74, 12.574], [9.115, 9.571, 14.907], [8.6, 3.364, 11.711], [10.13, 9.18, 16.136], [8.426, 7.992, 5.497], [3.767, 1.624, 11.104], [6.905, 2.842, 16.064], [3.906, 7.888, 7.903], [3.915, 6.937, 11.274], [9.047, 0.356, 5.37], [1.273, 0.52, 8.38], [5.052, 3.951, 6.524], [8.095, 9.594, 5.871], [8.754, 8.41, 8.436], [9.853, 4.412, 16.604], [4.234, 8.416, 10.862], [3.248, 2.549, 9.805], [2.573, 0.771, 5.84], [4.541, 2.48, 6.974], [5.128, 10.182, 6.004], [3.101, 9.396, 11.516], [5.472, 9.582, 16.448], [7.378, 8.7, 11.357], [7.663, 7.252, 12.2], [7.196, 4.726, 9.798], [5.78, 8.886, 11.229], [2.957, 1.468, 12.523], [3.07, 3.999, 10.45], [10.098, 10.307, 17.281], [2.347, 10.496, 7.276], [8.635, 2.308, 12.902], [4.578, 6.407, 7.754], [10.025, 4.695, 9.708], [10.067, 3.747, 11.057], [6.204, 5.444, 10.876], [7.521, 3.249, 10.481], [7.896, 7.128, 7.922], [5.435, 1.147, 6.686], [3.135, 2.264, 6.178], [9.962, 4.317, 6.966], [7.017, 4.39, 15.614], [4.354, 2.448, 8.581], [2.32, 7.533, 7.664], [6.473, 6.124, 5.996], [8.878, 5.3, 6.243], [1.109, 0.936, 5.159], [4.108, 8.642, 9.281], [0.96, 6.769, 8.14], [9.624, 3.639, 8.413], [4.681, 8.892, 6.89], [5.628, 5.337, 7.147], [1.897, 1.873, 9.103], [3.78, 10.468, 5.08], [0.605, 8.808, 12.006], [3.034, 2.886, 13.404], [1.117, 10.004, 9.663], [5.806, 5.733, 21.909], [7.06, 2.231, 23.49], [8.809, 4.155, 18.417], [5.975, 2.368, 19.802], [8.529, 5.735, 22.096], [5.806, 2.232, 21.908], [5.768, 0.482, 23.865], [3.323, 7.384, 18.498], [5.767, 7.488, 23.865], [2.576, 2.132, 16.95], [3.231, 6.492, 14.046], [9.957, 3.973, 20.25], [0.514, 3.984, 23.857], [9.645, 7.483, 22.383], [4.75, 5.679, 18.085], [0.922, 8.638, 15.276], [4.668, 2.306, 18.327], [3.722, 2.048, 15.289], [8.282, 0.67, 17.844], [7.062, 9.23, 23.49], [7.509, 5.79, 18.195], [3.281, 2.234, 22.105], [5.809, 9.228, 21.907], [9.643, 3.983, 22.382], [0.514, 0.483, 23.858], [7.108, 7.448, 20.101], [8.53, 9.232, 22.097], [4.735, 0.38, 20.244], [7.164, 0.737, 19.567], [4.393, 7.486, 22.395], [10.07, 6.122, 14.387], [8.21, 7.482, 23.913], [2.955, 3.984, 23.917], [1.869, 7.301, 20.023], [5.767, 3.986, 23.866], [1.905, 3.556, 19.44], [8.208, 3.983, 23.909], [1.805, 9.232, 23.49], [7.221, 3.972, 19.902], [0.513, 7.483, 23.858], [5.102, 9.112, 18.025], [2.182, 9.077, 18.311], [6.006, 5.701, 19.73], [9.57, 2.215, 18.391], [0.476, 2.065, 19.828], [0.556, 5.727, 21.901], [5.707, 5.636, 13.388], [1.807, 5.731, 23.489], [7.062, 5.733, 23.49], [9.837, 7.859, 20.218], [1.852, 0.621, 19.829], [4.625, 7.514, 20.153], [9.644, 0.484, 22.384], [3.278, 9.236, 22.105], [2.954, 0.484, 23.92], [3.279, 5.735, 22.103], [0.553, 2.231, 21.903], [8.21, 0.482, 23.912], [4.394, 0.484, 22.396], [9.903, 0.321, 20.266], [8.62, 7.41, 18.708], [0.854, 9.265, 19.858], [6.19, 9.303, 19.813], [4.395, 3.986, 22.393], [5.766, 2.085, 15.169], [3.454, 3.886, 18.025], [5.428, 8.393, 15.351], [0.555, 9.229, 21.903], [8.526, 2.232, 22.096], [1.807, 2.233, 23.489], [2.953, 7.484, 23.918], [1.052, 5.436, 19.843], [4.87, 6.001, 15.547], [3.23, 7.383, 16.476], [7.832, 9.227, 18.447], [10.082, 5.852, 18.597], [4.146, 0.036, 16.173], [8.035, 9.694, 12.427], [2.162, 5.64, 18.069], [0.655, 6.229, 16.335], [7.116, 2.644, 17.682], [4.612, 4.083, 20.219], [9.008, 4.186, 14.674], [3.107, 8.606, 14.658], [3.402, 0.459, 18.326], [7.683, 0.567, 14.146], [3.494, 0.517, 13.758], [6.85, 10.462, 16.377], [3.935, 4.047, 16.004], [3.662, 5.142, 12.271], [9.719, 8.055, 13.364], [8.324, 2.091, 15.602]]}, "structure_after_r2SCAN": {"cell_angstrom": [10.5, 10.5, 29.0], "elements": "O O Si O O O O O O O Si O O O Si Si O O Si Si O O Si Si O O Si O Si Si O Si Si Si Si Si O Si Si O Si O Si O O O O O Si O O O O O O Si O O O O O O O Si O O Si O O O O O O Hf Hf Hf O O O Hf O O O O O Hf O O O Hf Hf Hf O O O Hf O O O O O Hf O O O O O O O Hf O O O O Hf O Hf O O Hf Hf O O O Hf O O O O O Hf O Hf Hf Hf Hf O Hf O O O Hf O Hf Dy O O O O O O Gd O O Gd Dy Gd Dy O O O Dy Gd O", "tags": "10100010110100101111011010000011100011111111101011110000100000100001011122112221211122111112122221211212212122121111121221112222222111121112222111111111111111111111", "positions_angstrom": [[8.264, 8.66, 9.964], [10.096, 2.97, 6.004], [1.561, 9.864, 11.236], [10.276, 7.886, 8.127], [8.275, 9.634, 7.484], [0.673, 5.413, 7.246], [10.051, 7.734, 16.563], [6.567, 9.819, 5.339], [0.689, 5.883, 9.577], [1.535, 0.808, 12.031], [7.968, 6.648, 6.353], [8.624, 5.507, 9.882], [10.433, 0.871, 7.549], [6.603, 4.826, 8.345], [6.861, 5.708, 12.292], [10.237, 1.318, 5.994], [8.082, 4.63, 12.519], [9.351, 9.627, 14.776], [8.62, 3.293, 11.626], [10.443, 9.192, 15.921], [8.426, 7.992, 5.497], [3.768, 1.606, 11.021], [7.203, 2.847, 15.824], [3.906, 7.888, 7.903], [3.953, 6.934, 11.352], [9.047, 0.356, 5.37], [1.273, 0.52, 8.38], [5.052, 3.951, 6.524], [8.095, 9.594, 5.871], [8.754, 8.41, 8.436], [10.296, 4.442, 16.353], [4.246, 8.394, 10.865], [3.224, 2.564, 9.768], [2.573, 0.771, 5.84], [4.541, 2.48, 6.974], [5.128, 10.182, 6.004], [3.122, 9.364, 11.557], [5.676, 9.592, 16.168], [7.37, 8.625, 11.331], [7.629, 7.162, 12.143], [7.214, 4.687, 9.775], [5.784, 8.868, 11.196], [2.994, 1.467, 12.45], [3.026, 3.992, 10.454], [10.449, 10.257, 17.135], [2.347, 10.496, 7.276], [8.732, 2.183, 12.747], [4.578, 6.407, 7.754], [10.041, 4.7, 9.698], [10.098, 3.747, 11.035], [6.19, 5.345, 10.853], [7.563, 3.189, 10.384], [7.896, 7.128, 7.922], [5.435, 1.147, 6.686], [3.135, 2.264, 6.178], [9.962, 4.317, 6.966], [7.463, 4.363, 15.368], [4.354, 2.448, 8.581], [2.32, 7.533, 7.664], [6.473, 6.124, 5.996], [8.878, 5.3, 6.243], [1.109, 0.936, 5.159], [4.068, 8.62, 9.294], [0.96, 6.769, 8.14], [9.624, 3.639, 8.413], [4.681, 8.892, 6.89], [5.628, 5.337, 7.147], [1.873, 1.897, 9.072], [3.78, 10.468, 5.08], [0.618, 8.759, 11.871], [3.042, 2.883, 13.33], [1.175, 9.997, 9.642], [6.056, 5.777, 21.532], [7.311, 2.275, 23.113], [9.098, 4.208, 18.056], [6.279, 2.417, 19.429], [8.78, 5.779, 21.718], [6.057, 2.276, 21.531], [6.019, 0.526, 23.488], [3.543, 7.436, 18.26], [6.018, 7.532, 23.487], [2.782, 2.169, 16.731], [3.037, 6.372, 14.064], [10.21, 3.972, 19.9], [0.764, 4.028, 23.479], [9.896, 7.527, 22.006], [5.0, 5.763, 17.76], [1.218, 8.728, 14.987], [4.956, 2.349, 17.963], [3.957, 2.096, 15.14], [8.582, 0.692, 17.529], [7.313, 9.274, 23.113], [7.753, 5.814, 17.819], [3.532, 2.278, 21.727], [6.06, 9.272, 21.53], [9.894, 4.027, 22.005], [0.765, 0.527, 23.48], [7.364, 7.482, 19.716], [8.781, 9.276, 21.719], [5.029, 0.425, 19.901], [7.428, 0.755, 19.211], [4.644, 7.53, 22.017], [10.379, 6.048, 14.014], [8.461, 7.525, 23.536], [3.206, 4.027, 23.539], [2.086, 7.336, 19.706], [6.018, 4.03, 23.488], [2.156, 3.591, 19.154], [8.459, 4.027, 23.532], [2.056, 9.276, 23.113], [7.475, 4.041, 19.589], [0.764, 7.527, 23.48], [5.35, 9.095, 17.73], [2.432, 9.115, 18.031], [6.293, 5.748, 19.374], [9.817, 2.257, 18.038], [0.716, 2.116, 19.475], [0.807, 5.771, 21.523], [5.678, 5.593, 13.345], [2.058, 5.775, 23.112], [7.313, 5.777, 23.113], [10.047, 7.937, 19.847], [2.057, 0.652, 19.543], [4.873, 7.548, 19.84], [9.894, 0.528, 22.007], [3.529, 9.28, 21.727], [3.205, 0.528, 23.542], [3.53, 5.779, 21.726], [0.804, 2.275, 21.525], [8.46, 0.526, 23.534], [4.645, 0.528, 22.018], [10.11, 0.393, 19.904], [8.883, 7.42, 18.317], [1.027, 9.334, 19.482], [6.491, 9.342, 19.465], [4.646, 4.03, 22.016], [6.022, 2.143, 14.936], [3.718, 3.925, 17.836], [5.613, 8.446, 15.014], [0.806, 9.272, 21.525], [8.777, 2.276, 21.719], [2.058, 2.277, 23.111], [3.204, 7.527, 23.54], [1.281, 5.476, 19.502], [4.995, 6.063, 15.456], [3.456, 7.508, 16.232], [8.107, 9.246, 18.071], [10.265, 5.877, 18.374], [4.362, 0.058, 15.911], [8.055, 9.595, 12.39], [2.438, 5.675, 17.781], [1.288, 6.299, 15.754], [7.36, 2.681, 17.445], [4.856, 4.123, 19.814], [9.467, 4.076, 14.448], [3.323, 8.71, 14.362], [3.66, 0.492, 18.096], [7.832, 0.538, 14.001], [3.654, 0.537, 13.617], [7.037, 10.473, 16.118], [4.161, 4.076, 15.784], [3.613, 5.114, 12.294], [9.754, 8.001, 13.237], [8.605, 1.977, 15.485]]}, "notes_on_the_results": {"known_limit": "Where our DFT code holds a lanthanide's 4f shell in the core, it uses pslibrary's PAW files with an added f projector. That projector was set by agreement with VASP, so a repeat in VASP isn't wholly independent. "}, "run_times": ["melt and quench of 2 cells with the learned potential PET-MAD, 64 runs (164 atoms): 2,118 to 5,476 s each on 4 vCPUs (AMD EPYC, Intel Xeon).", "r²SCAN relaxation in VASP, 128 runs (164 atoms): 1,031 to 5,583 s each on 16 vCPUs (AMD EPYC, Intel Xeon).", "HSE06 single point in VASP, 4 runs (164 atoms): 1,487 to 2,239 s each on 16 vCPUs (AMD EPYC)."]}